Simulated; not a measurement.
{"formula": "Ba5SrMg4", "space_group": "P4/mmm", "property": "surface energy and work function", "of": {"face": "(1 0 0)", "terminations": ["SrMg4, with 5 Ba at 2.19 Å beneath it as cut", "5 Ba, with SrMg4 at 2.19 Å beneath it as cut"]}, "method": {"name": "r²SCAN on a slab", "program": "dft", "known_error": "In our r²SCAN tests, work functions were 0.2 eV too low on average and up to 0.7 (37 faces of 16 crystals), and five elements' mean surface energies within 21% of measurement; compounds' are untested."}, "notes": ["The surface stress is rough: in our test on one face of a metal, it went from 0.8 to 1.9 N/m with the mesh and the thickness.", "The cut breaks 15.2 Ba–Mg (3.76 to 3.81 Å), 4.8 Ba–Ba (4.37 Å), 3.8 Ba–Sr (4.50 Å) and 1.0 Sr–Sr (4.37 Å) bonds per nm², for the two new faces together.", "The slab's two sides differ, so its energy and stress are their means, and any pair of numbers is in the order of the terminations.", "The slab is bare and stoichiometric. A learned potential (PET-OMat) chose its cut and starting positions, from which r²SCAN relaxed it, with its middle held. A reconstruction may have been missed, and no other thickness was tried."], "values": {"mean_surface_energy_J_per_m2": 0.5, "work_function_eV": [3.09, 2.4], "mean_tensile_surface_stress_averaged_over_directions_N_per_m": 0.3, "outer_atoms_move_out_from_slab_middle_A": [{"Sr": -0.17, "Mg": 0.04}, {"Ba": -0.08}]}, "structure": {"cell": {"a": 4.375, "c": 24.042}, "sites": [["Ba", "1a", 0, 0, 0], ["Ba", "2g", 0, 0, 0.1835], ["Ba", "2g", 0, 0, 0.3641], ["Sr", "1d", 0.5, 0.5, 0.5], ["Mg", "2h", 0.5, 0.5, 0.0907], ["Mg", "2h", 0.5, 0.5, 0.2752]], "relaxed_in": "r²SCAN", "starting_structure": "a calculated one from the Alexandria database", "slab": {"atoms": 30, "thickness_A": 13.1, "surface_cell": {"a": 4.37, "b": 24.04, "gamma": 90.0}}}, "ground_state": {"method": "r²SCAN", "program": "dft", "energy_above_hull_meV_per_atom": 27, "magnetic_order": "none"}, "notes_on_the_results": {"notes": ["Another cut of this face gives 0.5 J/m², as the mean of its two sides."]}, "run_times": {"this_property": ["The learned potential PET-OMat, first guess at the structure, which DFT may not use (10 atoms): 7 s on 4 vCPUs (AMD EPYC).", "The learned potential PET-OMat, screening and relaxations of candidate slabs, 3 runs (at most 112 atoms): from 43 s (1 face) to 5.0 min (15 faces) on 16 vCPUs (AMD EPYC), summing to 7.6 min.", "r²SCAN relaxation in a fixed cell, 4 runs (cell with vacuum): from 18 s (10 atoms, 81 k-points, 4 steps) to 2.0 min (30 atoms, 18 k-points, 5 steps) on 16 vCPUs (Intel Xeon), summing to 5.3 min.", "r²SCAN single point (10 atoms, 169 k-points, cell with vacuum): 56 s on 4 vCPUs (Intel Xeon).", "r²SCAN single point, 6 runs: from 16 s (10 atoms, 507 k-points) to 90 s (30 atoms, 39 k-points, cell with vacuum) on 16 vCPUs (Intel Xeon), summing to 5.5 min.", "Together these used 5.0 vCPU-hours.", "These runs were for 4 cuts of its faces together."]}}